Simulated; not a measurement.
{"material": "amorphous Fe₇₀B₂₄P₆", "nominal_atomic_percent": {"B": 24.0, "Fe": 70.0, "P": 6.0}, "how_its_cells_were_made": "The learned potential PET-OMat-S 1.0 cooled 4 melts of about 100 atoms (starting temperature 2300 to 2600 K) at 64 to 71 K/ps, with its pressure corrected to DFT's, to 45% of their starting temperature, and then to 300 K in a few ps. VASP, in r²SCAN at one k-point, with collinear spin from a ferromagnetic start, then relaxed each glass's atoms and volume at 0 K. So fast a quench leaves more disorder than a real glass has, and the composition may really crystallise or unmix.", "cell": "Number 1 of 4. One cell's values scatter about the glass's.", "atoms_in_the_cell": {"B": 24, "Fe": 70, "P": 6}, "structure": {"method": "A learned potential's quench, relaxed in r²SCAN by VASP.", "cubic_cell_side_angstrom": 10.077, "positions_angstrom": {"B": [[3.85, 6.94, 2.95], [6.85, 4.97, 8.44], [2.24, 6.55, 2.22], [4.42, 4.6, 0.72], [8.24, 0.5, 2.1], [2.47, 0.26, 8.29], [9.72, 1.27, 8.54], [2.45, 3.61, 6.99], [9.51, 8.2, 4.05], [8.96, 8.47, 7.67], [5.27, 4.97, 7.67], [1.13, 9.53, 0.56], [5.8, 7.35, 5.52], [1.98, 6.03, 9.15], [6.66, 9.8, 4.26], [1.85, 7.7, 6.36], [0.75, 0.58, 5.48], [8.71, 9.8, 8.78], [1.14, 2.83, 1.06], [7.19, 0.41, 5.82], [7.72, 3.45, 8.82], [4.13, 0.99, 6.16], [0.92, 1.01, 3.73], [7.92, 2.07, 5.61]], "Fe": [[6.22, 4.04, 4.43], [3.65, 6.65, 0.66], [9.76, 1.86, 2.34], [1.48, 9.12, 4.23], [5.42, 9.42, 5.83], [6.2, 0.52, 2.44], [8.48, 4.33, 5.17], [8.83, 4.99, 7.93], [10.06, 2.51, 4.91], [3.18, 9.57, 10.07], [3.28, 2.76, 0.63], [4.02, 10.03, 3.86], [5.11, 8.52, 1.49], [7.6, 1.47, 8.79], [6.79, 3.47, 6.89], [0.58, 4.64, 6.36], [1.2, 1.8, 7.19], [5.59, 3.32, 9.23], [7.54, 2.24, 0.97], [2.81, 7.87, 8.3], [5.6, 5.85, 2.16], [1.74, 3.1, 3.0], [1.25, 4.08, 8.62], [5.57, 6.04, 9.59], [1.46, 1.44, 9.63], [9.09, 2.79, 7.25], [7.36, 6.35, 4.06], [0.47, 6.88, 7.92], [6.91, 9.29, 7.86], [4.59, 5.79, 4.76], [1.95, 6.61, 4.36], [1.85, 4.84, 0.9], [7.69, 6.81, 1.37], [9.04, 0.41, 6.76], [3.66, 7.91, 5.36], [0.72, 9.36, 8.49], [2.7, 8.61, 2.26], [4.44, 3.54, 6.39], [2.43, 4.29, 5.01], [7.83, 8.63, 2.84], [5.41, 0.9, 9.86], [0.06, 8.48, 5.98], [7.27, 9.5, 0.36], [9.8, 5.76, 10.04], [6.77, 5.81, 6.43], [9.59, 4.22, 2.0], [7.7, 8.36, 5.53], [9.46, 0.57, 0.37], [4.36, 9.69, 7.87], [7.69, 7.04, 8.62], [9.55, 3.09, 9.82], [3.49, 4.87, 2.64], [1.43, 7.49, 0.45], [0.03, 9.34, 2.33], [1.93, 0.9, 1.93], [2.64, 1.7, 4.92], [7.55, 4.72, 0.3], [5.02, 7.11, 7.42], [7.73, 2.26, 3.49], [5.6, 8.03, 3.67], [2.45, 9.77, 6.37], [2.75, 5.84, 6.86], [5.82, 1.4, 7.29], [0.09, 6.86, 2.47], [5.42, 3.07, 1.91], [3.58, 4.72, 8.84], [3.47, 2.08, 8.18], [9.31, 8.18, 0.09], [8.96, 0.27, 4.32], [5.66, 1.67, 4.79]], "P": [[5.37, 8.36, 9.38], [0.48, 4.84, 3.97], [7.37, 4.41, 2.52], [8.96, 6.47, 6.15], [4.11, 0.79, 1.69], [4.1, 3.21, 4.02]]}}, "density": {"method": "The volume that VASP's r²SCAN gave after the learned potential's quench.", "known_error": "Against 31 measured amorphous metals it was 3% high on average, and its root-mean-square error in a change was 9%.", "g_per_cm3": 7.07}}